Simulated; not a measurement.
{"formula": "RhGaSn3", "space_group": "C2/m", "property": "Bader charges", "method": {"name": "r²SCAN, with Bader's analysis of the density", "program": "our DFT code", "known_error": "In our tests on over 100 crystals, our DFT code's and VASP's mean charges of an element differed by 0.01 e in the median, and by about 0.3 e at most, in perchlorates, where our DFT code's match a calculation with all the electrons."}, "notes": ["A Bader charge is not an oxidation state: in a salt it's usually smaller, and in an alloy it also counts how the atoms share the space.", "Our own script averages the atoms' charges, and gives any maximum of the density on a bond between two like atoms of a non-metal or metalloid to those atoms.", "Electrons between the atoms, as in an electride, count as an atom's unless the density has a maximum there.", "The values leave out spin–orbit coupling.", "The remaining notes are on the crystal's structure and ground state.", "r²SCAN puts grey tin, the reference for Sn, about 0.1 eV per atom too far below white tin, the metal (against the real difference in Mehl et al., arXiv:2010.07168). So a metal's formation energy can be about 0.1 eV too high for each Sn atom, as our fit to measured intermetallics also finds, with a wide scatter. That changes its energy above the hull only where elemental Sn is a competing phase."], "values": {"mean_charges_e": {"Rh": -1.01, "Ga": 0.31, "Sn": 0.23}, "mean_basin_volumes_Å3": {"Rh": 20.4, "Ga": 17.6, "Sn": 24.3}}, "structure": {"cell": {"a": 10.201, "b": 8.471, "c": 6.477, "beta": 127.51}, "sites": [["Rh", "4i", 0.244, 0, 0.12], ["Ga", "4i", 0.0562, 0, 0.2526], ["Sn", "4i", 0.4295, 0, 0.6658], ["Sn", "8j", 0.2041, 0.1923, 0.7364]], "relaxed_in": "r²SCAN", "starting_structure": "a calculated one from the Alexandria database"}, "ground_state": {"method": "r²SCAN", "program": "our DFT code", "energy_above_hull_meV_per_atom": 122, "magnetic_order": "none"}, "run_times": {"this_property": ["Our DFT code, r²SCAN single point with Bader charges (10 atoms, 384 k-points): 23 s on 16 vCPUs (Intel Xeon)."]}}